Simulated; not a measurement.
{"material": "amorphous SiO₂/largely crystalline HfO₂ with an oxide layer of 75% Y and 25% La", "family": "dipole layers between amorphous silica and largely crystalline hafnia", "design": {"dopant": "Y", "codopant": "La", "share": 25}, "added_cations_1e14_per_cm2": {"La": 1.81, "Y": 5.44}, "method": "Learned potentials made this structure. NEP89 quenched the two films, and PET-MAD relaxed them, and then, with every mass set to 25 u, melted the middle of the stack at 5000 K, held it at 3200 K for 4.5 ps, cooled it to 1400 K in 9 ps and then to 100 K, and relaxed it. r²SCAN at 500 eV (PAW, Γ point, dipole correction) then relaxed it for up to 12 steps, towards 0.12 eV/Å. Atoms tagged 0 stayed where the potentials put them, and those tagged 2 moved as one body. The undoped stacks' and crystalline oxides' values were calculated beforehand in the DFT code, with the same PAW files. A threshold shift is the vacuum step of a blank, which is the same stack with a layer of HfO₂, less this stack's.", "check_against_measurements": "This method missed its check: for six elements, differences between mean shifts were 0.32 V off, where 0.25 was allowed and predicting no change gives 0.44. That supports a large change's direction, and not its size. The other quantities are unchecked. Measured with Y alone, in other stacks: −0.14 V for 0.1 nm of its oxide, and −0.22 V for 0.7 nm (Zheng et al., IEEE Transactions on Electron Devices, 2022).", "limits": "There is no silicon channel, gate metal or fixed charge, and the layer was put at the interface by hand. The potentials have no explicit long-range electrostatics. PET-MAD's energies favour large dipoles more than r²SCAN's do, so it probably exaggerates differences between layers. The slab's free faces can set its gap. The melt's height is fixed by an assumed volume for each oxide, which the added thickness mostly repeats.", "note": "This is one small glass. Its step scatters from glass to glass by 0.6 to 1.2 V, depending on the layer, so only the mean of many is a prediction. A state's shares are as the DFT code divides it among the atoms, and another division would give other shares.", "zero_of_the_shifts": "The blank only adds HfO₂ to HfO₂, which should shift nothing, yet its vacuum step lies 0.26 ± 0.05 V from that of the stack with no layer, for an unknown cause. So the zero of these shifts is unsure by about that much, and those from the blank were mostly more negative than the measured ones.", "threshold_shift_of_all_cells_V": {"mean": -0.357, "standard_error": 0.072, "cells": 128, "mean_from_the_stack_with_no_layer": -0.092}, "r2SCAN": {"vacuum_step_hafnia_less_silica_eV": -0.541, "slab_gap_eV": 3.802, "highest_filled_state_shares": {"Si": 0.0, "O": 0.95, "Hf": 0.04, "Y": 0.0, "La": 0.01}, "lowest_empty_state_shares": {"Si": 0.0, "O": 0.44, "Hf": 0.56, "Y": 0.0, "La": 0.0}, "threshold_shift_V": -0.877, "largest_force_left_eV_per_angstrom": 0.077, "dopants": {"La": {"effective_coordination_number": 4.99, "oxygen_bond_angstrom": 2.401, "share_of_its_oxygens_on_Si": 0.27, "share_of_its_oxygens_on_Hf": 0.73}, "Y": {"effective_coordination_number": 4.93, "oxygen_bond_angstrom": 2.24, "share_of_its_oxygens_on_Si": 0.55, "share_of_its_oxygens_on_Hf": 0.35}}, "Si_O_Si_bridges": 42, "oxygens_on_one_Si": 12, "O_O_bonds": 0}, "structure_from_the_learned_potentials": {"cell_angstrom": [10.5, 10.5, 29.0], "elements": "Si O O Si Si Si Si O O Si Si O Si O O O O O O Si O O Si O O O O Si O Si O Si O O O O O O Si O O O Si O Si O Si Si O Si O Si Si O O Si O O O O O O O Si O Si O O O O O O O O O Hf Hf Hf O O O Hf O Hf O Hf O Hf Hf Hf O O O Hf O O Hf Hf O O Hf Hf O O O Hf O O Hf O O Hf O O O O O Hf Hf O O Hf O O Hf O O Hf Hf O O O O O O O O O O O Hf O O O Y O O Y O O O Y O O La O Y O Y Y O O O La", "tags": "00011000001101010111011001100101111101110100111110001101111001001010101012121222221222212211211211212121112211121121212211221222211121121121112211111111111111111111", "positions_angstrom": [[0.76, 0.581, 5.711], [4.452, 4.374, 7.877], [8.65, 3.185, 6.6], [3.837, 2.915, 11.805], [8.974, 5.602, 9.774], [4.683, 7.5, 6.41], [5.706, 1.906, 5.803], [0.191, 9.733, 6.417], [2.17, 0.05, 5.058], [8.631, 1.666, 6.011], [4.695, 8.743, 11.505], [4.541, 7.905, 10.144], [9.533, 9.768, 7.56], [6.466, 1.335, 15.728], [4.379, 6.017, 5.797], [1.902, 6.642, 12.009], [1.183, 1.844, 6.636], [9.585, 0.23, 11.7], [7.744, 4.052, 13.563], [8.786, 1.519, 12.337], [5.341, 3.475, 5.538], [5.871, 0.307, 9.473], [8.906, 4.355, 12.521], [3.704, 10.429, 7.313], [3.813, 7.754, 7.766], [3.089, 1.215, 15.117], [10.322, 6.426, 10.14], [9.352, 4.511, 7.204], [2.787, 3.875, 5.9], [9.636, 6.379, 14.348], [4.206, 8.718, 5.42], [6.516, 10.26, 15.777], [9.846, 9.812, 9.137], [7.889, 9.398, 15.404], [8.718, 1.127, 13.876], [7.486, 1.492, 11.356], [7.197, 1.58, 5.26], [3.438, 9.865, 11.575], [3.3, 4.26, 9.02], [4.623, 7.807, 12.786], [8.646, 0.603, 7.253], [3.903, 3.695, 10.392], [1.56, 3.396, 6.847], [2.054, 3.38, 8.392], [3.298, 7.352, 9.233], [3.45, 3.802, 13.063], [0.984, 7.274, 10.893], [2.747, 0.602, 10.711], [1.903, 8.014, 9.704], [7.62, 7.162, 7.559], [9.89, 1.242, 5.017], [4.726, 0.668, 8.343], [6.102, 0.749, 11.049], [2.549, 1.838, 11.763], [8.622, 8.436, 7.556], [10.456, 9.947, 10.596], [7.743, 6.571, 9.137], [3.568, 1.107, 9.431], [9.665, 2.895, 12.164], [9.582, 4.357, 8.8], [0.354, 4.46, 6.568], [1.29, 0.242, 10.264], [4.675, 0.869, 5.083], [4.265, 4.461, 6.252], [0.898, 2.76, 15.863], [3.661, 10.243, 5.688], [2.924, 5.791, 9.325], [8.454, 5.859, 6.975], [0.152, 8.589, 11.469], [5.608, 1.663, 7.42], [8.353, 4.964, 11.115], [6.298, 7.531, 6.672], [10.238, 5.032, 20.395], [6.525, 1.569, 23.98], [5.223, 5.151, 20.351], [5.087, 1.568, 22.454], [9.946, 10.104, 19.296], [10.342, 5.064, 22.45], [6.199, 10.317, 22.168], [8.97, 5.062, 23.918], [3.673, 6.824, 21.975], [10.337, 1.568, 22.452], [9.913, 1.506, 20.13], [5.085, 8.57, 22.46], [3.671, 10.321, 21.972], [7.672, 10.317, 23.552], [8.932, 3.308, 21.967], [4.052, 6.886, 19.702], [7.675, 6.816, 23.553], [7.676, 3.313, 23.55], [1.092, 10.491, 13.831], [4.126, 0.112, 18.482], [3.714, 8.573, 23.932], [0.747, 6.716, 19.765], [5.299, 1.602, 20.395], [8.925, 6.818, 21.968], [2.922, 10.103, 19.934], [6.107, 0.091, 19.213], [1.273, 8.568, 23.98], [7.643, 4.313, 19.764], [2.422, 6.818, 23.557], [5.869, 3.28, 19.234], [6.208, 3.316, 22.159], [6.056, 4.181, 17.352], [9.195, 3.521, 17.544], [2.517, 3.443, 20.066], [0.959, 3.316, 22.159], [6.531, 5.064, 23.98], [7.965, 8.33, 17.608], [5.029, 5.985, 14.962], [2.906, 8.015, 14.938], [2.424, 3.316, 23.554], [0.116, 7.598, 14.836], [2.419, 5.534, 20.082], [0.952, 6.818, 22.166], [0.644, 6.198, 17.901], [0.95, 10.319, 22.166], [7.439, 6.238, 20.137], [2.42, 10.319, 23.556], [8.966, 8.568, 23.923], [8.446, 7.271, 13.65], [5.424, 5.993, 16.901], [3.715, 1.568, 23.929], [3.68, 3.314, 21.971], [0.406, 4.502, 16.719], [6.2, 6.819, 22.169], [1.279, 5.065, 23.98], [10.336, 8.569, 22.452], [5.091, 5.065, 22.456], [6.136, 6.974, 18.815], [1.028, 3.436, 18.636], [3.724, 6.691, 17.712], [8.922, 10.319, 21.966], [1.352, 10.384, 18.564], [4.834, 8.755, 20.332], [6.526, 8.567, 23.983], [2.35, 1.507, 20.309], [7.876, 9.557, 19.352], [1.273, 1.571, 23.981], [7.009, 1.766, 18.578], [9.5, 3.344, 19.473], [1.809, 5.493, 15.583], [3.719, 5.067, 23.925], [8.965, 1.563, 23.925], [6.4, 7.624, 14.275], [6.35, 9.697, 17.336], [9.76, 9.16, 17.507], [1.51, 2.109, 13.936], [7.027, 7.03, 16.329], [5.038, 1.787, 11.734], [8.764, 6.933, 18.941], [3.07, 6.062, 13.801], [3.875, 3.244, 18.67], [2.357, 8.084, 19.606], [7.684, 3.176, 15.718], [5.998, 9.736, 11.718], [3.304, 9.827, 14.049], [5.399, 9.554, 14.832], [1.672, 7.546, 16.536], [9.675, 9.477, 13.916], [9.393, 5.352, 15.604], [10.44, 8.536, 20.382], [10.087, 5.321, 13.14], [2.548, 1.602, 17.295]]}, "structure_after_r2SCAN": {"cell_angstrom": [10.5, 10.5, 29.0], "elements": "Si O O Si Si Si Si O O Si Si O Si O O O O O O Si O O Si O O O O Si O Si O Si O O O O O O Si O O O Si O Si O Si Si O Si O Si Si O O Si O O O O O O O Si O Si O O O O O O O O O Hf Hf Hf O O O Hf O Hf O Hf O Hf Hf Hf O O O Hf O O Hf Hf O O Hf Hf O O O Hf O O Hf O O Hf O O O O O Hf Hf O O Hf O O Hf O O Hf Hf O O O O O O O O O O O Hf O O O Y O O Y O O O Y O O La O Y O Y Y O O O La", "tags": "00011000001101010111011001100101111101110100111110001101111001001010101012121222221222212211211211212121112211121121212211221222211121121121112211111111111111111111", "positions_angstrom": [[0.76, 0.581, 5.711], [4.452, 4.374, 7.877], [8.65, 3.185, 6.6], [3.814, 2.921, 11.817], [8.958, 5.611, 9.744], [4.683, 7.5, 6.41], [5.706, 1.906, 5.803], [0.191, 9.733, 6.417], [2.17, 0.05, 5.058], [8.631, 1.666, 6.011], [4.665, 8.758, 11.489], [4.54, 7.945, 10.109], [9.533, 9.768, 7.56], [6.274, 1.396, 15.49], [4.379, 6.017, 5.797], [1.847, 6.603, 11.944], [1.183, 1.844, 6.636], [9.518, 0.242, 11.645], [7.675, 4.035, 13.465], [8.755, 1.54, 12.302], [5.341, 3.475, 5.538], [5.85, 0.304, 9.481], [8.872, 4.36, 12.479], [3.704, 10.429, 7.313], [3.813, 7.754, 7.766], [2.874, 1.234, 15.082], [10.287, 6.47, 10.067], [9.352, 4.511, 7.204], [2.787, 3.875, 5.9], [9.516, 6.431, 14.286], [4.206, 8.718, 5.42], [6.306, 10.33, 15.628], [9.856, 9.81, 9.123], [7.665, 9.451, 15.277], [8.701, 1.155, 13.84], [7.446, 1.527, 11.338], [7.197, 1.58, 5.26], [3.414, 9.884, 11.53], [3.3, 4.262, 9.022], [4.539, 7.784, 12.726], [8.646, 0.603, 7.253], [3.89, 3.682, 10.39], [1.56, 3.396, 6.847], [2.054, 3.38, 8.392], [3.293, 7.359, 9.231], [3.423, 3.823, 13.056], [0.951, 7.286, 10.849], [2.727, 0.63, 10.687], [1.893, 8.023, 9.676], [7.62, 7.162, 7.559], [9.89, 1.242, 5.017], [4.726, 0.668, 8.343], [6.075, 0.754, 11.06], [2.526, 1.85, 11.758], [8.622, 8.436, 7.556], [10.437, 9.96, 10.592], [7.714, 6.568, 9.121], [3.554, 1.127, 9.408], [9.658, 2.907, 12.134], [9.582, 4.357, 8.8], [0.354, 4.46, 6.568], [1.262, 0.274, 10.266], [4.675, 0.869, 5.083], [4.265, 4.461, 6.252], [0.664, 2.815, 15.767], [3.661, 10.243, 5.688], [2.934, 5.796, 9.321], [8.454, 5.859, 6.975], [0.138, 8.599, 11.447], [5.608, 1.663, 7.42], [8.338, 4.955, 11.067], [6.298, 7.531, 6.672], [9.94, 5.18, 20.294], [6.226, 1.701, 23.881], [4.914, 5.247, 20.254], [4.788, 1.7, 22.355], [9.644, 10.264, 19.24], [10.044, 5.195, 22.351], [5.901, 10.449, 22.068], [8.671, 5.194, 23.819], [3.375, 6.955, 21.876], [10.038, 1.7, 22.352], [9.628, 1.658, 20.065], [4.786, 8.701, 22.361], [3.373, 10.453, 21.873], [7.374, 10.448, 23.453], [8.633, 3.44, 21.868], [3.785, 6.99, 19.609], [7.376, 6.948, 23.453], [7.377, 3.445, 23.451], [0.956, 10.496, 13.742], [3.848, 0.202, 18.386], [3.415, 8.705, 23.833], [0.46, 6.853, 19.638], [5.044, 1.726, 20.29], [8.627, 6.95, 21.868], [2.64, 10.206, 19.838], [5.833, 0.224, 19.093], [0.974, 8.7, 23.88], [7.375, 4.454, 19.658], [2.124, 6.95, 23.458], [5.611, 3.404, 19.143], [5.91, 3.448, 22.06], [5.846, 4.274, 17.266], [8.955, 3.614, 17.457], [2.281, 3.574, 19.967], [0.66, 3.448, 22.06], [6.232, 5.196, 23.881], [7.714, 8.482, 17.531], [4.923, 6.007, 14.894], [2.768, 8.015, 14.835], [2.126, 3.448, 23.454], [-0.015, 7.629, 14.825], [2.127, 5.659, 19.981], [0.653, 6.95, 22.067], [0.372, 6.301, 17.783], [0.651, 10.451, 22.067], [7.222, 6.379, 20.051], [2.122, 10.451, 23.457], [8.667, 8.7, 23.823], [8.345, 7.327, 13.566], [5.256, 6.082, 16.832], [3.417, 1.7, 23.829], [3.382, 3.446, 21.872], [0.2, 4.564, 16.648], [5.902, 6.951, 22.069], [0.98, 5.197, 23.88], [10.038, 8.7, 22.353], [4.793, 5.197, 22.356], [5.889, 7.085, 18.754], [0.769, 3.564, 18.556], [3.528, 6.744, 17.611], [8.623, 10.45, 21.866], [1.06, 10.501, 18.518], [4.523, 8.867, 20.24], [6.227, 8.699, 23.883], [2.102, 1.634, 20.188], [7.569, 9.66, 19.301], [0.974, 1.703, 23.882], [6.728, 1.883, 18.436], [9.235, 3.485, 19.384], [1.68, 5.488, 15.549], [3.42, 5.199, 23.825], [8.667, 1.695, 23.826], [6.29, 7.664, 14.208], [6.117, 9.843, 17.208], [9.423, 9.434, 17.42], [1.328, 2.119, 13.881], [6.861, 7.112, 16.277], [5.006, 1.782, 11.747], [8.535, 7.08, 18.855], [2.972, 6.05, 13.765], [3.621, 3.368, 18.562], [2.081, 8.179, 19.388], [7.455, 3.25, 15.644], [5.974, 9.739, 11.722], [3.118, 9.854, 13.986], [5.199, 9.571, 14.726], [1.633, 7.52, 16.5], [9.552, 9.488, 13.91], [9.208, 5.396, 15.511], [10.174, 8.678, 20.282], [10.01, 5.366, 13.098], [2.268, 1.695, 17.244]]}, "run_times": ["melt and quench of 2 cells with the learned potential PET-MAD, 64 runs (164 atoms): 2,254 to 5,238 s each on 4 vCPUs (AMD EPYC, Intel Xeon).", "r²SCAN relaxation, 128 runs (164 atoms): 128 to 759 s each on 16 vCPUs (AMD EPYC, Intel Xeon).", "HSE06 single point, 4 runs (164 atoms): 476 to 512 s each on 16 vCPUs (AMD EPYC)."]}